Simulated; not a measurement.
{"formula": "GeSb2Se4", "space_group": "R-3m", "property": "phonon spectrum", "method": {"name": "harmonic phonons by finite displacements in r²SCAN+rVV10", "program": "Our DFT code for the forces and phonopy 4.13 for the interpolation, with our own scripts for the force constants and sums", "known_error": "In our tests of r²SCAN, 11 of 136 crystals with a measured structure had an imaginary mode, and in 7 crystals whose lowest mode was at 20i to 73i cm⁻¹, VASP's lay within 9 cm⁻¹ of it."}, "notes": ["The force constants are from frozen waves at 4 distinct wavevectors, on a superlattice that is at least 8 Å across.", "The zone's boundary is listed only where a wave doubles the cell.", "The dispersion's lines are in the reciprocal axes of the conventional cell, and run from Γ up to the wave that doubles the primitive cell. A point with * is interpolated, which is least sure for the lowest branches, and can make a real mode imaginary. On a superlattice under 10 Å across, a low mode with * can be off by half or more, as one was in our test of HfVGe. Without the LO–TO splitting, its longitudinal modes may be too low at ζ = 0, and any interpolated point is less sure.", "A negative frequency is an imaginary one.", "Wavevectors q are in the reciprocal axes of the conventional cell.", "The values leave out spin–orbit coupling."], "caution": "Some of these results are doubtful; see the notes after them.", "values": {"has_imaginary_modes": true, "most_imaginary_frequency_cm-1": -31, "most_imaginary_at": "q = (0, 1/2, 1)", "highest_frequency_cm-1": 211, "optical_frequencies_at_gamma_cm-1": [-6, -6, 38, 38, 65, 71, 71, 112, 118, 118, 136, 136, 139, 139, 157, 158, 203, 210], "frequencies_at_zone_boundary_cm-1": {"q = (0, 1/2, 1)": [-31, 37, 56, 66, 67, 74, 85, 85, 86, 95, 96, 106, 113, 128, 130, 135, 139, 140, 150, 180, 189], "q = (1/2, 0, 1/2)": [-28, 30, 58, 64, 67, 69, 84, 85, 94, 97, 99, 104, 110, 123, 128, 137, 137, 141, 150, 182, 188], "q = (0, 0, 3/2)": [8, 8, 26, 36, 36, 46, 46, 56, 72, 72, 110, 110, 117, 137, 137, 139, 139, 156, 183, 205, 209]}, "dispersion_cm-1": {"(ζ, 0, 0)": {"ζ = 0": [-6, -6, 0, 0, 0, 38, 38, 65, 71, 71, 112, 118, 118, 136, 136, 139, 139, 157, 158, 203, 210], "ζ = 3/8*": [30, 47, 49, 63, 65, 72, 85, 85, 99, 100, 104, 114, 116, 118, 130, 132, 133, 140, 145, 180, 182], "ζ = 3/4*": [34, 47, 53, 56, 63, 76, 83, 92, 95, 108, 109, 112, 119, 120, 123, 132, 134, 138, 155, 182, 187], "ζ = 9/8*": [26, 31, 42, 43, 55, 58, 59, 72, 73, 82, 108, 111, 123, 131, 133, 134, 136, 150, 170, 197, 203], "ζ = 3/2": [-31, 37, 56, 66, 67, 74, 85, 85, 86, 95, 96, 106, 113, 128, 130, 135, 139, 140, 150, 180, 189]}, "(ζ, ζ, 0)": {"ζ = 0": [-6, -6, 0, 0, 0, 38, 38, 65, 71, 71, 112, 118, 118, 136, 136, 139, 139, 157, 158, 203, 210], "ζ = 1/6*": [35, 45, 57, 61, 65, 81, 87, 99, 106, 108, 112, 112, 116, 118, 118, 128, 135, 138, 140, 174, 180], "ζ = 1/4*": [48, 48, 53, 74, 76, 86, 94, 101, 103, 107, 111, 113, 118, 119, 121, 125, 127, 138, 139, 167, 168], "ζ = 1/3*": [47, 50, 51, 76, 77, 98, 98, 105, 108, 115, 117, 117, 117, 118, 120, 124, 128, 130, 130, 162, 162], "ζ = 1/2": [-31, 37, 56, 66, 67, 74, 85, 85, 86, 95, 96, 106, 113, 128, 130, 135, 139, 140, 150, 180, 189]}, "(0, 0, ζ)": {"ζ = 0": [-6, -6, 0, 0, 0, 38, 38, 65, 71, 71, 112, 118, 118, 136, 136, 139, 139, 157, 158, 203, 210], "ζ = 3/8*": [2, 2, 9, 15, 15, 38, 38, 64, 71, 71, 113, 117, 117, 136, 136, 139, 139, 155, 163, 204, 210], "ζ = 3/4*": [6, 6, 18, 30, 30, 38, 38, 61, 71, 71, 114, 114, 115, 136, 136, 139, 139, 155, 171, 204, 211], "ζ = 9/8*": [8, 8, 24, 36, 36, 42, 42, 57, 71, 71, 111, 111, 117, 137, 137, 139, 139, 156, 179, 205, 210], "ζ = 3/2": [8, 8, 26, 36, 36, 46, 46, 56, 72, 72, 110, 110, 117, 137, 137, 139, 139, 156, 183, 205, 209]}}, "density_of_states": {"bin_width_cm-1": 20, "percent_of_modes": [1, 4, 12, 12, 13, 21, 22, 5, 6, 3, 1], "percent_imaginary": 0.5}, "mean_frequency_cm-1": null, "zero_point_energy_meV_per_atom": null, "vibrational_entropy_J_per_K_mol_atoms": null, "isochoric_heat_capacity_J_per_K_mol_atoms": null}, "structure": {"cell": {"a": 4.009, "c": 38.682}, "sites": [["Ge", "3a", 0, 0, 0], ["Sb", "6c", 0, 0, 0.4236], ["Se", "6c", 0, 0, 0.1302], ["Se", "6c", 0, 0, 0.2923]], "relaxed_in": "r²SCAN+rVV10", "starting_structure": "a calculated one from the Open Quantum Materials Database"}, "ground_state": {"method": "r²SCAN+rVV10", "program": "our DFT code", "energy_above_hull_meV_per_atom": 30, "magnetic_order": "none"}, "notes_on_the_results": {"notes": ["No Born charges could be had, so the LO–TO splitting is left out near Γ, and the top of each band of modes may be too low. So may the highest frequency, and any gap between the bands may be too wide or not be real.", "There are imaginary modes at 3 of the 4 wavevectors that were calculated. The lowest calculated mode is 31i cm⁻¹ at q = (0, 1/2, 1). It has 49% of its kinetic energy on Ge, 37% on Sb and 14% on Se. Ge moves furthest. So the crystal would distort at 0 K, unless zero-point motion prevents it. Heat can make such a structure stable, which harmonic phonons can't show.", "The sums over the modes don't count as values, since they need every mode to be real. With every imaginary mode, which is 0.5% of all, taken as a real one of the same size, the sums over the zone give a mean frequency of 105 cm⁻¹, a zero-point energy of 19.5 meV per atom, and at 298 K an entropy of 44.6 and a heat capacity of 24.3 J/(K·mol of atoms).", "The remaining notes are on the crystal's structure and ground state.", "In r²SCAN+rVV10, a gap as narrow as this crystal's is often half the real one, or less."]}, "run_times": {"this_property": ["Our DFT code, r²SCAN+rVV10 single point (7 atoms, 392 k-points): 20 s on 4 vCPUs (AMD EPYC).", "Our DFT code, r²SCAN+rVV10 single point, 28 runs: from 19 s (7 atoms, 392 k-points) to 55 s (14 atoms, 196 k-points) on 16 vCPUs (AMD EPYC), summing to 18 min.", "phonopy, phonon spectrum and thermal properties from given force constants (7 atoms): 2 s on 4 vCPUs (AMD EPYC).", "phonopy, phonon density of states from given force constants (7 atoms): 2 s on 4 vCPUs (AMD EPYC).", "phonopy, phonon dispersion from given force constants (7 atoms): 2 s on 4 vCPUs (AMD EPYC).", "Together these used 4.9 vCPU-hours."]}}